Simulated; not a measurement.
{"fragment": "AlCpCl", "formula": "AlC5H5Cl", "abbreviations": {"Cp": "cyclopentadienyl, C5H5"}, "face": "IrAl(110)", "about": "Part of a network of reactions for the thermal atomic layer deposition of IrAl on itself. The slab was cut from the crystal at rev-vdW-DF2's lattice (a = 3.006 Å), and is 6.5 Å thick, with its lowest 50% of atoms held and Al and Ir outermost. In rev-vdW-DF2 it had the lowest surface energy, by only 1 to 3%, of 8 endings of 5 low-index faces that aren't polar, each in its smallest cell, at chemical potentials midway between those of the film's equilibria with its two neighbouring solids. In rev-vdW-DF2's tests of this slab with Cl, CO and an adatom, a finer k-mesh than the energies' moved an energy of adsorption by up to 0.04 eV (2.2%), a wider cell (where the site was the same) by 0.02 eV (1.0%), and more held layers by 0.08 eV (4.1%), where the percentages are of those energies' mean size.", "method": "Plane-wave PAW DFT. rev-vdW-DF2 made the structures and vibrations, from starts that learned potentials proposed, and r²SCAN+rVV10, optB88-vdW and RPBE are single points on those structures. optB88-vdW is close kin to rev-vdW-DF2, so their agreement shows little, and RPBE has no dispersion, so it binds large fragments too weakly. A star marks what is adsorbed. Each fragment is alone in its cell on a clean face, where a film that grows is crowded and rough. Energies are electronic, with no zero-point energy unless they say so. The slab is Al32Ir32, with its lowest 32 atoms held, in a cell of 1.02 nm² by 22.5 Å, with a dipole correction. Its k-mesh is 2×2 shifted for structures and 3×3 for energies, which are extrapolated from a Gaussian smearing of 0.2 eV. Each energy had a search for lower electronic states. rev-vdW-DF2's also tested for a magnet, and the other methods have spin only where it found one. Free molecules and solids were relaxed in rev-vdW-DF2 too, in cells and meshes of their own, and each method has one cutoff for them and the slab. Atoms count as bonded within 1.22 times the sum of their covalent radii plus 0.1 Å, and hollows of different stacking aren't told apart. Wavenumbers are with the slab held still, so by the reduced mass the stretch of a bond to one of its atoms is too low, by up to about half where that atom is much the lighter.", "search": "The learned potential PET-MAD relaxed 112 starts, which were made by docking it at random sites. It then tried 96 changes to the lowest. Another learned potential relaxed 144 more starts. DFT relaxed 2 of the proposed structures.", "known_errors": ["Against 9 binding energies of H, O and small molecules on Ru, Rh and Ir, derived from measurements, the mean absolute error was 0.33 eV (29% of the mean size) in rev-vdW-DF2, 0.49 (43%) in r²SCAN+rVV10, 0.33 (29%) in optB88-vdW and 0.29 (25%) in RPBE. In rev-vdW-DF2, all of them were too strong. RPBE's error is mostly that of NH₃ and two alkanes, which it binds too weakly or not at all. In rev-vdW-DF2, 7 differences between them of over 0.2 eV (0.61 on average) were 25% off, and 100% had the right sign. So rev-vdW-DF2 missed our pass mark (0.2 eV and 25%, with differences under 50% off and 85% right in sign). Trends between faces are barely tested. No measured case had a halogen, a precursor or a large ligand, or was on Mo or a compound.", "In all 26 whole reactions that were checked against tabulated enthalpies (of metal halides, carbonyls and RuO₄), all four methods put the way from the gaseous precursor to the film too far uphill, by a mean 1.6 to 1.9 eV a molecule (47% to 57% of the mean size). Their spread doesn't show this error, and how it's shared among the steps is unknown.", "A random 75 early fragments were searched again, about three times as hard and from another seed. In rev-vdW-DF2 that found a state over 0.1 eV lower (3% of a mean formation energy) in 6 of them, by at most 0.8 eV. The larger ones among them had had about 50 to 65 starts on PET-MAD, where later ones have 112."], "first_starts_that_became_something_else_on_PET-MAD": {"Al(Cp)* + Cl*": 26, "AlCl* + (Cp)*": 2, "Al(cyclo[CCHCHCHCH])Cl* + H*": 1}, "formation_energy_eV": {"reaction": "Al(solid) + 5 CH4(g) + HCl(g) → AlCpCl* + 8 H2(g)", "rev-vdW-DF2": 1.56, "r²SCAN+rVV10": 1.78, "optB88-vdW": 1.63, "RPBE": 3.67, "range": "2.11 eV, 98% of their mean size (0.22 eV without RPBE)", "signs": "agree"}, "in_rev-vdW-DF2": {"bonded": "Al to 2 Al and 2 Ir; C to 1 Ir (×4); C to 1 Al", "bonds_to_the_slab_Å": {"Al1–Ir(s)": [2.52, 2.52], "Al1–Al(s)": [2.56, 3.11], "C2–Ir(s)": [2.22], "C4–Ir(s)": [2.22], "C6–Ir(s)": [2.23], "C8–Al(s)": [2.32], "C10–Ir(s)": [2.23]}, "own_bonds_Å": {"C2–C4": 1.5, "C4–C6": 1.45, "Al1–C8": 2.18, "C6–C8": 1.52, "C2–C10": 1.45, "C8–C10": 1.52, "Al1–Cl12": 2.13}, "bader_charge_e": 0.28, "bader_charges_e": {"Al1": 2.1, "C2": -0.15, "C4": -0.15, "C6": -0.13, "C8": -0.7, "C10": -0.13, "Cl12": -0.82}, "work_function_eV": {"clean": 5.22, "with_it": 4.88}, "d_band_centre_of_the_bonded_atoms_when_clean_eV": -1.69, "largest_move_of_a_slab_atom_Å": 0.16, "wavenumbers_cm-1": "51 73 155 159 167 200 243 257 308 381 394 521 564 583 738 750 856 862 865 915 922 962 968 997 1031 1037 1151 1215 1256 1298 1326 2867 3054 3059 3065 3073", "poses_and_their_eV_above_it_on_the_structures_mesh": [["Al to 2 Al and 2 Ir; C to 1 Ir (×4); C to 1 Al", 0.0], ["Al to 2 Al and 2 Ir; C to 1 Ir", 0.71]], "structure_Å": "Al1 0.00 0.00 1.77; C2 3.19 -3.18 1.93; H3 3.53 -4.09 2.42; C4 4.06 -1.95 1.93; H5 5.03 -1.96 2.42; C6 3.19 -0.79 1.96; H7 3.52 0.13 2.43; C8 1.75 -1.24 2.17; H9 1.49 -1.05 3.23; C10 1.81 -2.74 1.96; H11 1.05 -3.37 2.43; Cl12 -0.75 0.54 3.70; Al(s) -2.08 1.47 -0.02; Al(s) 1.41 -1.00 -0.11; Ir(s) 0.54 1.47 -0.20; Ir(s) -1.21 -1.00 -0.20; Ir(s) 2.31 -3.43 -0.10; Ir(s) 4.01 -1.04 -0.10"}, "notes_on_the_results": {"doubts": ["It has a ring that lies on the slab, and holds its Al by only one carbon, so it's well on the way to splitting."]}, "run_times": ["a search for a fragment's poses with the learned potential PET-MAD (76 atoms): 459 s on 16 vCPUs (AMD EPYC).", "relaxations with a learned potential, and not DFT (76 atoms): 23 s on one shared H100.", "rev-vdW-DF2 relaxation of a slab, 3 runs (64 to 76 atoms): 18 to 78 s each on 16 vCPUs (AMD EPYC).", "rev-vdW-DF2 single point on a slab, with a search for lower electronic states, 3 runs (64 to 76 atoms): 18 to 173 s each on 16 vCPUs (AMD EPYC).", "r²SCAN+rVV10 single point on a slab, with a search for lower electronic states, 2 runs (64 to 76 atoms): 67 to 223 s each on 16 vCPUs (AMD EPYC, Intel Xeon).", "optB88-vdW single point on a slab, with a search for lower electronic states, 2 runs (64 to 76 atoms): 24 to 39 s each on 16 vCPUs (AMD EPYC).", "RPBE single point on a slab, with a search for lower electronic states, 2 runs (64 to 76 atoms): 18 to 42 s each on 16 vCPUs (AMD EPYC, Intel Xeon).", "rev-vdW-DF2 force constants of an adsorbate by finite differences in the DFT code, 2 runs (76 atoms): 312 to 1,044 s each on 16 vCPUs (AMD EPYC, Intel Xeon)."]}